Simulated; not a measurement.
{"formula": "CuCdAlS3", "space_group": "Cm", "property": "surface energy and band edges", "of": {"face": "(2 0 -1)", "terminations": ["half a plane of Cd, with S at 1.50 Å beneath it as cut", "half a plane of Cd, with S at 0.45 Å beneath it as cut"]}, "method": {"name": "r²SCAN on a slab", "program": "dft"}, "notes": ["The cut leaves half of one plane on each side, and a face that ends in a whole plane can have very different values.", "The cut breaks 8.1 Cd–S (2.51 to 2.59 Å) and 4.1 Cu–S (2.34 Å) bonds per nm², for the two new faces together.", "The slab's two sides differ, so its energy and stress are their means, and any pair of numbers is in the order of the terminations.", "The slab is bare and stoichiometric. A learned potential (PET-OMat) chose its cut.", "The remaining notes are on the crystal's structure and ground state.", "r²SCAN puts Cu's and Ag's filled d levels too high, so such a compound's gap is typically 0.6 to 1.1 eV too narrow, and can close."], "caution": "Some of these results are doubtful; see the notes after them.", "structure": {"cell": {"a": 12.811, "b": 3.834, "c": 5.531, "beta": 115.36}, "sites": [["Cu", "2a", 0, 0, 0], ["Cd", "2a", 0.331, 0, 0.3161], ["Al", "2a", 0.6573, 0, 0.632], ["S", "2a", 0.1497, 0, 0.8632], ["S", "2a", 0.5083, 0, 0.2315], ["S", "2a", 0.8283, 0, 0.6111]], "relaxed_in": "r²SCAN", "starting_structure": "a calculated one, made by putting other elements into a structure from the Materials Project or the Crystallography Open Database and relaxing it with the learned potential PET-OMat", "slab": {"atoms": 60, "thickness_A": 24.9, "surface_cell": {"a": 6.7, "b": 7.67, "gamma": 106.6}}}, "values": {"mean_surface_energy_J_per_m2": null, "ionisation_energy_eV": null, "electron_affinity_eV": null}, "ground_state": {"method": "r²SCAN", "program": "dft", "energy_above_hull_meV_per_atom": 28, "magnetic_order": "none"}, "notes_on_the_results": {"notes": ["As cut, the slab has an electric field inside, from a polar cut or from charge that passes between its sides, and it wasn't relaxed. Another termination of this face needn't have one. Such a field tilts a slab's levels, and makes its energy depend on its thickness. So its figures are unreliable, and none is given as a value."], "on_the_method": {"known_error": "None applies, since it gives no value."}}, "run_times": {"this_property": ["The learned potential PET-OMat, first guess at the structure, which DFT may not use (6 atoms): 15 s on 4 vCPUs (AMD EPYC).", "The learned potential PET-OMat, screening and relaxations of candidate slabs, 5 runs (at most 128 atoms): from 47 s (1 face) to 2.4 min (14 faces) on 16 vCPUs, summing to 6.2 min.", "r²SCAN relaxation in a fixed cell, 2 runs (6 k-points, cell with vacuum, 6 steps): 31 s (36 atoms) and 40 s (54 atoms) on 16 vCPUs (AMD EPYC).", "r²SCAN single point, 19 runs: from 23 s (36 atoms, 8 k-points, cell with vacuum) to 5.6 min (72 atoms, 54 k-points, cell with vacuum) on 16 vCPUs (AMD EPYC), summing to 30 min.", "r²SCAN single point, 9 runs: from 11 s (6 atoms, 104 k-points) to 51 s (24 atoms, 24 k-points, cell with vacuum) on 4 vCPUs (AMD EPYC), summing to 3.2 min.", "r²SCAN single point with band energies (54 atoms, 8 k-points, bands at 22 k-points, cell with vacuum): 90 s on 16 vCPUs (AMD EPYC).", "r²SCAN single point with band energies, 2 runs (6 atoms, bands at 1 k-point): 8 s (72 k-points) and 11 s (135 k-points) on 4 vCPUs (AMD EPYC).", "HSE06 single point with band energies (6 atoms, 135 k-points, bands at 1 k-point): 24 s on 16 vCPUs (AMD EPYC).", "HSE06 single point (36 atoms, 6 k-points, cell with vacuum): 11 min on 16 vCPUs (AMD EPYC).", "Together these used 14 vCPU-hours.", "These runs were for 7 cuts of its faces together."]}}